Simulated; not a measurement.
{"formula": "Sr9Cr5O18", "space_group": "Cmc2_1", "property": "Bader charges", "method": {"name": "r²SCAN+U (U = 1 eV on Cr), with Bader's analysis of the density", "program": "our DFT code", "known_error": "In our tests on over 100 crystals, our DFT code's and VASP's mean charges of an element differed by 0.01 e in the median, and by about 0.3 e at most, in perchlorates, where our DFT code's match a calculation with all the electrons."}, "notes": ["Sites are numbered by element in the order of the structure's list, and are given only where an element's atoms differ by 0.05 e or more.", "A Bader charge is not an oxidation state: in a salt it's usually smaller, and in an alloy it also counts how the atoms share the space.", "Our own script averages the atoms' charges, and gives any maximum of the density on a bond between two like atoms of a non-metal or metalloid to those atoms.", "The remaining notes are on the crystal's structure and ground state.", "In our tests on oxides, the gap in r²SCAN with a U missed measured ones by 0.5 eV on average, and was about as often too wide as too narrow.", "r²SCAN+U can choose the wrong magnetic order, or give one to a crystal that really has none."], "caution": "The crystal's structure or ground state is in some doubt; see the notes after the results.", "values": {"mean_charges_e": {"Sr": 1.59, "Cr": 1.92, "O": -1.33}, "charges_of_unlike_sites_e": {"Cr1": 1.92, "Cr2": 1.85, "Cr3": 1.98, "O1": -1.32, "O2": -1.31, "O3": -1.28, "O4": -1.43, "O5": -1.34, "O6": -1.27, "O7": -1.28, "O8": -1.33, "O9": -1.44, "O10": -1.26}, "mean_basin_volumes_Å3": {"Sr": 16.3, "Cr": 7.6, "O": 14.1}}, "structure": {"cell": {"a": 30.098, "b": 5.403, "c": 10.797}, "sites": [["Sr", "4a", 0, -0.0115, 0], ["Sr", "8b", 0.0841, 0.0057, 0.247], ["Sr", "8b", 0.0845, 0.4854, 0.0003], ["Sr", "8b", 0.2033, -0.0002, 0.748], ["Sr", "8b", 0.2059, 0.4845, 0.9976], ["Cr", "4a", 0, 0.4343, 0.7811], ["Cr", "8b", 0.1443, 0.0094, 0.4977], ["Cr", "8b", 0.1536, 0.4995, 0.7478], ["O", "4a", 0, 0.1025, 0.7589], ["O", "4a", 0, 0.4773, 0.9466], ["O", "8b", 0.0525, 0.4611, 0.2274], ["O", "8b", 0.0782, 0.0057, 0.4985], ["O", "8b", 0.145, 0.2436, 0.8686], ["O", "8b", 0.1414, 0.2728, 0.6288], ["O", "8b", 0.1412, 0.2745, 0.3671], ["O", "8b", 0.1461, 0.2444, 0.1263], ["O", "8b", 0.2117, 0.0292, 0.497], ["O", "8b", 0.2129, 0.4987, 0.7483]], "relaxed_in": "r²SCAN+U (U = 1 eV on Cr)", "starting_structure": "a calculated one from the Materials Project"}, "ground_state": {"method": "r²SCAN+U", "program": "our DFT code", "energy_above_hull_meV_per_atom": 0, "magnetic_order": "ferrimagnetic", "kind_of_order_is_decided_in_this_method": false}, "notes_on_the_results": {"notes": ["The remaining notes are on the crystal's structure and ground state.", "The magnetic order is undecided, since the lowest states are too close to rank with confidence."]}, "run_times": {"this_property": ["Our DFT code, r²SCAN+U single point with Bader charges (64 atoms, 60 k-points, spin-polarised): 6.4 min on 16 vCPUs (Intel Xeon)."]}}